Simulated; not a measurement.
{"formula": "Mg3Rh4Si", "space_group": "I4/mmm", "property": "orbital make-up of the electronic states", "method": {"name": "r²SCAN, with Löwdin's projections of the states", "program": "our DFT code", "known_error": "In our tests on 61 crystals, our DFT code and VASP agreed within 0.05 eV on a centre and 1 point on a share nine times in ten, but another choice of orbitals often changes a share by 10 to 60% of itself, and typically moves a centre by 0.1 eV, or by 0.3 for an early metal's d and 0.7 for a metal's p."}, "notes": ["Our DFT code projects the states on free atoms' orbitals, made orthogonal by Löwdin's method, and our own script averages over energy, so counts and shares are approximate.", "A shell's centre is the mean energy of the middle 80% of its filled states, over all its element's atoms, and its marks are the means around their 10% and 90% points. Its count includes its share of the bonds, so a formally empty shell has one too.", "Energies are from the Fermi level, and states are counted down to −12 eV, or −17 for Si 3p. A shell may have gaps between its marks, so its centre is a mean and needn't be a level. Weight in a distant band can pull a mark far out, and the centre too.", "Densities of states are of both spins, and are converged to about 5%, except beside narrow peaks and in dips. Those at the Fermi level are averaged over about 0.1 eV, so beside a steep edge they take in its tail.", "The rest of the states lies in shells that aren't named, such as most elements' outer s, or in no orbital, as between the atoms. Most metals' empty p shells aren't projected on, so their neighbours' counts and shares take in part of that weight."], "values": {"filled_shells": {"Rh 4d": {"electrons_per_atom": 8.7, "centre_eV": -2.3, "lower_mark_eV": -4.3, "upper_mark_eV": -0.9}, "Si 3p": {"electrons_per_atom": 2.9, "centre_eV": -4.21, "lower_mark_eV": -5.9, "upper_mark_eV": -1.2}}, "states_at_the_fermi_level_per_eV_per_atom": 0.31, "mean_states_per_eV_per_atom_in_ranges_from_the_fermi_level": {"−1.5 to 0 eV": 1.01, "−0.3 to 0 eV": 0.36, "0 to 0.3 eV": 0.28, "0 to 1.5 eV": 0.25}, "shares_at_the_fermi_level_percent": {"Rh 4d": 60, "Si 3p": 9, "the rest": 31}, "states_at_the_fermi_level_per_eV_per_atom_of_its_element": {"Rh 4d": 0.38, "Si 3p": 0.22}}, "structure": {"cell": {"a": 4.26, "c": 12.252}, "sites": [["Mg", "2a", 0, 0, 0], ["Mg", "4e", 0, 0, 0.2489], ["Rh", "8g", 0, 0.5, 0.1169], ["Si", "2b", 0, 0, 0.5]], "relaxed_in": "r²SCAN", "starting_structure": "a calculated one from the Alexandria database"}, "ground_state": {"method": "r²SCAN", "program": "our DFT code", "energy_above_hull_meV_per_atom": 1, "magnetic_order": "none"}, "notes_on_the_results": {"notes": ["Within 1.5 eV of the Fermi level the density of states, per eV and atom and averaged over about 0.1 eV, is highest (1.68) at −1.45 eV. Within 1.5 eV of the Fermi level it is lowest (0.13) at +0.65 eV."]}, "run_times": {"this_property": ["Our DFT code, r²SCAN single point with density of states (8 atoms, 9×9×9 k-mesh, 16×16×16 k-mesh for the density of states): 13 s on 16 vCPUs (AMD EPYC)."]}}